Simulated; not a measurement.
{"formula": "Sc6PdGa3", "space_group": "P2_1/m", "property": "orbital make-up of the electronic states", "method": {"name": "r²SCAN, with Löwdin's projections of the states", "program": "our DFT code", "known_error": "In our tests on 61 crystals, our DFT code and VASP agreed within 0.05 eV on a centre and 1 point on a share nine times in ten, but another choice of orbitals often changes a share by 10 to 60% of itself, and typically moves a centre by 0.1 eV, or by 0.3 for an early metal's d and 0.7 for a metal's p."}, "notes": ["Our DFT code projects the states on free atoms' orbitals, made orthogonal by Löwdin's method, and our own script averages over energy, so counts and shares are approximate.", "A shell's centre is the mean energy of the middle 80% of its filled states, over all its element's atoms, and its marks are the means around their 10% and 90% points. Its count includes its share of the bonds, so a formally empty shell has one too.", "Energies are from the Fermi level, and states are counted down to −12 eV, or −17 for Sc 3d, Ga 4s and Ga 4p. A shell may have gaps between its marks, so its centre is a mean and needn't be a level. Weight in a distant band can pull a mark far out, and the centre too.", "Densities of states are of both spins, and are converged to about 5%, except beside narrow peaks and in dips. Those at the Fermi level are averaged over about 0.1 eV, so beside a steep edge they take in its tail.", "The rest of the states lies in shells that aren't named, such as most elements' outer s, or in no orbital, as between the atoms. Most metals' empty p shells aren't projected on, so their neighbours' counts and shares take in part of that weight.", "The d shell of Sc is wide enough to take in part of the neighbours' states, so its weight in the filled states and at the Fermi level can be too high.", "The remaining notes are on the crystal's structure and ground state.", "r²SCAN can give a metal moments that are too large, or that the real one lacks, and can choose the wrong order."], "caution": "The crystal's structure or ground state is in some doubt; see the notes after the results.", "structure": {"cell": {"a": 8.423, "b": 4.741, "c": 10.332, "beta": 107.91}, "sites": [["Sc", "2e", 0.041, 0.25, 0.4115], ["Sc", "2e", 0.2568, 0.25, 0.9979], ["Sc", "2e", 0.3662, 0.25, 0.3323], ["Sc", "2e", 0.3992, 0.25, 0.6276], ["Sc", "2e", 0.6595, 0.25, 0.1894], ["Sc", "2e", 0.844, 0.25, 0.8263], ["Pd", "2e", 0.5537, 0.25, 0.9005], ["Ga", "2e", 0.1195, 0.25, 0.7117], ["Ga", "2e", 0.7184, 0.25, 0.5268], ["Ga", "2e", 0.9729, 0.25, 0.1175]], "relaxed_in": "r²SCAN", "starting_structure": "a calculated one from the Alexandria database"}, "values": {"filled_shells": {"Sc 3d": {"electrons_per_atom": 1.8, "centre_eV": -1.6, "lower_mark_eV": -4.6, "upper_mark_eV": -0.2}, "Pd 4d": {"electrons_per_atom": 9.2, "centre_eV": -3.68, "lower_mark_eV": -4.1, "upper_mark_eV": -2.8}, "Ga 4s": {"electrons_per_atom": 1.3, "centre_eV": -6.5, "lower_mark_eV": -8.1, "upper_mark_eV": -3.5}, "Ga 4p": {"electrons_per_atom": 2.6, "centre_eV": -2.22, "lower_mark_eV": -5.0, "upper_mark_eV": -0.7}}, "states_at_the_fermi_level_per_eV_per_atom": 0.76, "mean_states_per_eV_per_atom_in_ranges_from_the_fermi_level": {"−1.5 to 0 eV": 0.65, "−0.3 to 0 eV": 0.75, "0 to 0.3 eV": 0.77, "0 to 1.5 eV": 1.0}, "shares_at_the_fermi_level_percent": {"Sc 3d": 73, "Ga 4p": 13, "Pd 4d": 4, "Ga 4s": 1, "the rest": 9}, "states_at_the_fermi_level_per_eV_per_atom_of_its_element": {"Sc 3d": 0.93, "Pd 4d": 0.3, "Ga 4s": 0.03, "Ga 4p": 0.34}}, "ground_state": {"method": "r²SCAN", "program": "our DFT code", "energy_above_hull_meV_per_atom": 101, "magnetic_order": "ferromagnetic", "kind_of_order_is_decided_in_this_method": false}, "notes_on_the_results": {"notes": ["Within 1.5 eV of the Fermi level the density of states, per eV and atom and averaged over about 0.1 eV, is highest (1.23) at the upper end of that range. Within 1.5 eV of the Fermi level it is lowest (0.55) at −0.60 eV.", "The remaining notes are on the crystal's structure and ground state.", "The magnetic order is undecided, since the lowest states are too close to rank with confidence."]}, "run_times": {"this_property": ["Our DFT code, r²SCAN single point with density of states (20 atoms, 160 k-points, 784-point k-mesh for the density of states, spin-polarised): 6.1 min on 16 vCPUs (AMD EPYC)."]}}